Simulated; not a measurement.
{"formula": "Ti2IrN", "space_group": "R-3m", "property": "orbital make-up of the electronic states", "method": {"name": "r²SCAN, with Löwdin's projections of the states", "program": "our DFT code", "known_error": "In our tests on 61 crystals, our DFT code and VASP agreed within 0.05 eV on a centre and 1 point on a share nine times in ten, but another choice of orbitals often changes a share by 10 to 60% of itself, and typically moves a centre by 0.1 eV, or by 0.3 for an early metal's d and 0.7 for a metal's p."}, "notes": ["Our DFT code projects the states on free atoms' orbitals, made orthogonal by Löwdin's method, and our own script averages over energy, so counts and shares are approximate.", "A shell's centre is the mean energy of the middle 80% of its filled states, over all its element's atoms, and its marks are the means around their 10% and 90% points. Its count includes its share of the bonds, so a formally empty shell has one too.", "What a shell has below the lowest energy that is counted, as in the 2s bands of N, O and F, is left out, so its count can be short.", "Energies are from the Fermi level, and states are counted down to −12 eV. A shell may have gaps between its marks, so its centre is a mean and needn't be a level. Weight in a distant band can pull a mark far out, and the centre too.", "Densities of states are of both spins, and are converged to about 5%, except beside narrow peaks and in dips. Those at the Fermi level are averaged over about 0.1 eV, so beside a steep edge they take in its tail.", "The rest of the states lies in shells that aren't named, such as most elements' outer s, or in no orbital, as between the atoms. Most metals' empty p shells aren't projected on, so their neighbours' counts and shares take in part of that weight.", "These states are calculated without spin–orbit coupling, which would split Ir 5d."], "values": {"filled_shells": {"Ti 3d": {"electrons_per_atom": 2.7, "centre_eV": -2.99, "lower_mark_eV": -6.2, "upper_mark_eV": -0.4}, "Ir 5d": {"electrons_per_atom": 7.9, "centre_eV": -3.33, "lower_mark_eV": -5.1, "upper_mark_eV": -1.4}, "N 2p": {"electrons_per_atom": 4.1, "centre_eV": -5.67, "lower_mark_eV": -7.0, "upper_mark_eV": -4.2}}, "states_at_the_fermi_level_per_eV_per_atom": 0.71, "mean_states_per_eV_per_atom_in_ranges_from_the_fermi_level": {"−1.5 to 0 eV": 0.57, "−0.3 to 0 eV": 0.66, "0 to 0.3 eV": 0.66, "0 to 1.5 eV": 0.7}, "shares_at_the_fermi_level_percent": {"Ti 3d": 61, "Ir 5d": 24, "N 2p": 3, "the rest": 12}, "states_at_the_fermi_level_per_eV_per_atom_of_its_element": {"Ti 3d": 0.86, "Ir 5d": 0.68, "N 2p": 0.076}}, "structure": {"cell": {"a": 2.923, "c": 19.997}, "sites": [["Ti", "6c", 0, 0, 0.2265], ["Ir", "3a", 0, 0, 0], ["N", "3b", 0, 0, 0.5]], "relaxed_in": "r²SCAN", "starting_structure": "a calculated one from the Alexandria database"}, "ground_state": {"method": "r²SCAN", "program": "our DFT code", "energy_above_hull_meV_per_atom": 111, "magnetic_order": "none"}, "notes_on_the_results": {"notes": ["Within 1.5 eV of the Fermi level the density of states, per eV and atom and averaged over about 0.1 eV, is highest (1.30) at +1.45 eV. Within 1.5 eV of the Fermi level it is lowest (0.29) at −0.55 eV."]}, "run_times": {"this_property": ["Our DFT code, r²SCAN single point with density of states (4 atoms, 14×14×14 k-mesh, 26×26×26 k-mesh for the density of states): 18 s on 16 vCPUs (Intel Xeon)."]}}